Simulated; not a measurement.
{"formula": "La2CuZnAs2O2", "space_group": "P-4m2", "property": "relaxed structure and formation energy", "method": {"name": "r²SCAN", "program": "dft", "known_error": "On compounds other than oxides and halides in our tests, it missed measured formation enthalpies by 0.06 eV per atom and volumes by 1.6% on average. Its competing phases and elements may have used one too. Put on one zero, their energies agreed within 0.13 meV per atom in nine of ten, but about one magnetic run in fifty ended in another state."}, "notes": ["A learned potential took the relaxation's first steps, and DFT finished it. No distortion of lower symmetry was looked for, except any that an order of spins or orbitals brings, so the crystal may be unstable against one.", "The hull is built from a list of measured and predicted phases of these elements, in the same method. Most of those were relaxed by a learned potential and then loosely by DFT, which in a few left the potential's cell as it was.", "In our tests the cohesive energies of 22 transition metals missed by 0.4 eV per atom on average, and a compound carries its elements' errors in proportion.", "The states at the Fermi level are averaged over about 0.1 eV.", "A label such as O1 counts that element's sites, in the structure's order.", "Our list of phases has no other structure of this formula, so none was compared.", "r²SCAN binds monovalent Cu in oxides too weakly against divalent Cu and the metal, by about 0.1 eV for each Cu atom in our test against measurement. So it makes Cu₂O unstable against CuO and Cu, though the real one is stable."], "structure": {"cell": {"a": 4.04, "c": 9.112}, "sites": [["La", "2g", 0, 0.5, 0.364], ["Cu", "1a", 0, 0, 0], ["Zn", "1b", 0.5, 0.5, 0], ["As", "2g", 0, 0.5, 0.8365], ["O", "1c", 0.5, 0.5, 0.5], ["O", "1d", 0, 0, 0.5]], "relaxed_in": "r²SCAN", "before_relaxation": {"source": "a calculated one from the Open Quantum Materials Database", "space_group": "P-4m2", "cell": {"a": 4.063, "c": 8.901}, "sites": [["La", "2g", 0, 0.5, 0.3629], ["Cu", "1a", 0, 0, 0], ["Zn", "1b", 0.5, 0.5, 0], ["As", "2g", 0, 0.5, 0.8309], ["O", "1c", 0.5, 0.5, 0.5], ["O", "1d", 0, 0, 0.5]]}}, "values": {"formation_energy_eV_per_atom": -1.999, "energy_above_hull_meV_per_atom": 11, "cohesive_energy_eV_per_atom": 5.08, "band_gap_eV": 0.0, "states_at_fermi_level_per_eV_per_atom": 0.26, "unenhanced_sommerfeld_coefficient_mJ_per_K2_per_mol_of_atoms": 0.62, "density_g_per_cm3": 6.57, "volume_Å3_per_atom": 18.59, "magnetic_order": "none", "dimensions_of_bonding": 3, "is_polar": false, "nearest_neighbours_Å": {"La–O": 2.37, "Cu–As": 2.51, "Zn–As": 2.51}, "neighbours": {"La": "4 O at 2.37 Å and 4 As at 3.39 Å [LaO₄As₄ square antiprism]", "Cu": "4 As at 2.51 Å and 4 Zn at 2.86 Å [CuAs₄ tetrahedron]", "Zn": "4 As at 2.51 Å and 4 Cu at 2.86 Å [ZnAs₄ tetrahedron]", "As": "2 Cu at 2.51 Å, 2 Zn at 2.51 Å and 4 La at 3.39 Å", "O1": "4 La at 2.37 Å", "O2": "4 La at 2.37 Å"}, "shortest_distances_of_other_pairs_Å": {"La–La": 3.78, "La–Cu": 3.88, "La–Zn": 3.88}, "lowest_mixture_of_other_formulas": [{"formula": "LaCuAsO", "space_group": "P4/nmm", "share_of_atoms": 0.5, "formation_energy_eV_per_atom": -1.935, "structure_is_from": "OQMD"}, {"formula": "LaZnAsO", "space_group": "P4/nmm", "share_of_atoms": 0.5, "formation_energy_eV_per_atom": -2.086, "structure_is_from": "the Materials Project"}], "energy_above_that_mixture_meV_per_atom": 11}, "notes_on_the_results": {"notes": ["Through its 4 As and 4 O, La shares faces with 4 La, edges with 4 La, 2 Cu and 2 Zn, and corners with 4 La, 4 Cu and 4 Zn. Through its 4 As, Cu shares edges with 4 La and 4 Zn, and corners with 8 La and 4 Cu (Cu–As–Cu 107°). Through its 4 As, Zn shares edges with 4 La and 4 Cu, and corners with 8 La and 4 Zn (Zn–As–Zn 107°).", "The formation energy is relative to double hcp La, fcc Cu, hcp Zn, black As (not its usual form) and O₂ molecules.", "No lower state came from starting with parallel or opposed spins."]}, "run_times": {"relaxation_and_ground_state": ["The learned potential PET-MAD, first guess at the structure, which DFT may not use (8 atoms): 10 s on 4 vCPUs (Intel Xeon).", "r²SCAN single point, 10 runs: from 11 s (8 atoms, 216 k-points, light settings) to 39 s (16 atoms, 128 k-points, spin-polarised, light settings) on 4 vCPUs (AMD EPYC), summing to 3.9 min.", "r²SCAN single point (16 atoms, 128 k-points, spin-polarised, light settings): 19 s on 16 vCPUs (AMD EPYC).", "r²SCAN relaxation (8 atoms, 294 k-points, 5 steps): 29 s on 4 vCPUs (AMD EPYC).", "r²SCAN relaxation (8 atoms, 576 k-points, 5 steps): 14 s on 16 vCPUs (AMD EPYC).", "r²SCAN single point with band energies (8 atoms, 294 k-points, bands at 148 k-points): 38 s on 4 vCPUs (AMD EPYC).", "Together these used 29 vCPU-minutes."]}}